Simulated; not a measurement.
{"formula": "RbKTe", "space_group": "Pnma", "property": "effective masses", "method": {"name": "r²SCAN+rVV10 without spin–orbit coupling or phonons, as the bare bands' conductivity masses, averaged over each edge's carriers at 300 K", "program": "The DFT code and BoltzTraP2 26.3.1", "known_error": "We have no test on bands as narrow as its holes', whose masses depend strongly on the functional, and whose real carriers often hop as small polarons, while in our tests the electrons' masses of 12 semiconductors were 8% off HSE06's."}, "notes": ["A carrier's mass is the harmonic mean over directions.", "The distance to the next band is the least at one k-point, among the states within 0.1 eV of the edge.", "Spin–orbit coupling on its heavy atoms can change the masses markedly.", "The remaining notes are on the crystal's structure and ground state.", "The gap in r²SCAN+rVV10 is typically 20 to 30% too narrow, by our tests.", "With spin–orbit coupling a gap in r²SCAN+rVV10 is usually too narrow, so it needn't be nearer the real one than the gap without."], "structure": {"cell": {"a": 8.906, "b": 5.451, "c": 10.41}, "sites": [["Rb", "4c", 0.0238, 0.25, 0.1837], ["K", "4c", 0.1506, 0.25, 0.5736], ["Te", "4c", 0.2607, 0.25, 0.889]], "relaxed_in": "r²SCAN+rVV10", "starting_structure": "a calculated one from the Alexandria database"}, "values": {"electron_mass_mₑ": 0.27, "electron_masses_by_direction_mₑ": {"along c": 0.27, "along a": 0.27, "along b": 0.28}, "electron_density_of_states_mass_mₑ": 0.27, "effective_density_of_conduction_states_at_300_K_per_cm3": 3.5e+18, "conduction_bottom_at": "Γ", "distance_to_the_next_conduction_band_eV": 0.99, "hole_mass_mₑ": 3.1, "hole_masses_by_direction_mₑ": {"along a": 1.7, "along b": 3.9, "along c": 8.1}, "hole_density_of_states_mass_mₑ": 3.6, "effective_density_of_valence_states_at_300_K_per_cm3": 1.7e+20, "valence_top_at": "Γ", "distance_to_the_next_valence_band_eV": 0.0}, "ground_state": {"method": "r²SCAN+rVV10", "program": "dft", "energy_above_hull_meV_per_atom": 0, "magnetic_order": "none"}, "run_times": {"this_property": ["r²SCAN+rVV10 single point with band energies, 6 runs (12 atoms, 24 k-points): from 7 s (bands at 28 k-points) to 39 s (bands at 320 k-points) on 16 vCPUs (Intel Xeon), summing to 2.1 min.", "BoltzTraP2, band interpolation and Boltzmann transport (12 atoms, 10 bands, 409 irreducible k-points): 9 s on 4 vCPUs (AMD EPYC).", "Together these used 34 vCPU-minutes."]}}